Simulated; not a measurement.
{"step": "acac* + CH3OH* → Hacac* + CH3O*", "abbreviations": {"Hacac": "acetylacetone (enol), C5H8O2", "acac": "acetylacetonate, C5H7O2"}, "face": "Ir(111)", "about": "Part of a network of reactions for the thermal atomic layer deposition of Ir on itself. The slab was cut from the crystal at rev-vdW-DF2's lattice (a = 3.859 Å), and is 11.1 Å thick, with its lowest 67% of atoms held. In rev-vdW-DF2's tests of this slab with Cl, CO and an adatom, a finer k-mesh than the energies' moved an energy of adsorption by up to 0.02 eV (1.0%), a wider cell (where the site was the same) by 0.05 eV (2.3%), and more held layers by 0.06 eV (2.9%), where the percentages are of those energies' mean size.", "method": "Plane-wave PAW DFT in our DFT code. rev-vdW-DF2 made the structures and vibrations, from starts that learned potentials proposed, and r²SCAN+rVV10, optB88-vdW and RPBE are single points on those structures. optB88-vdW is close kin to rev-vdW-DF2, so their agreement shows little, and RPBE has no dispersion, so it binds large fragments too weakly. A star marks what is adsorbed. Each fragment is alone in its cell on a clean face, where a film that grows is crowded and rough. Energies are electronic, with no zero-point energy unless they say so. The slab is Ir96, with its lowest 64 atoms held, in a cell of 1.03 nm² by 30 Å, with a dipole correction. Its k-mesh is 2×2 shifted for structures and 3×3 shifted for energies, which are extrapolated from a Gaussian smearing of 0.2 eV. Each energy had a search for lower electronic states. rev-vdW-DF2's also tested for a magnet, and the other methods have spin only where it found one. Wavenumbers are with the slab held still, so by the reduced mass the stretch of a bond to one of its atoms is too low, by up to about half where that atom is much the lighter. Reactants and products are each at their lowest found, and apart, from runs that aren't among those timed here. Atoms count as bonded within 1.22 times the sum of their covalent radii plus 0.1 Å, and hollows of different stacking aren't told apart.", "search": "The learned potential PET-MAD began 18 scans and 40 guesses with the bonds half made, and refined the lowest, which it also tried at 24 other places. Another learned potential climbed from 32 copies of the lowest tops. DFT tried 3 of the lowest paths, and a lower one may exist. Moves between sites and conformers are taken to be faster than the step. One calculator jumped between all these structures, which is the likely cause of any warning on its trajectory's energy.", "known_errors": ["Against 15 barriers of small molecules on Ru, Rh, Ir and NiAl, derived from measurements (three are those of functionals that match molecular beams, one of them RPBE), the mean absolute error was 0.41 eV (46% of the mean size) in rev-vdW-DF2, 0.50 (55%) in r²SCAN+rVV10, 0.35 (39%) in optB88-vdW and 0.16 (18%) in RPBE. On average rev-vdW-DF2 put the 7 from the gas 0.56 eV (77%) too low, the 5 splittings on the surface 0.29 eV (31%) too low and the 3 recombinations 0.28 eV (22%) too high. In rev-vdW-DF2, 29 differences between them of over 0.2 eV (0.87 on average) were 58% off, and 86% had the right sign. So rev-vdW-DF2 missed our pass mark (0.2 eV and 25%, with differences under 50% off and 85% right in sign). RPBE met it. Trends between faces are barely tested. No measured case had a halogen, a precursor or a large ligand, or was on Mo or a silicide.", "A random 162 steps were searched again on PET-MAD alone, about three times as hard and from another seed. In rev-vdW-DF2 its top was over 0.1 eV lower (about 14% of a typical barrier) in 24, and that much higher in 11. Only 10 of the lower ones were converged saddles that lead to the products, and those were at most 0.5 eV lower.", "As a test of the program alone, VASP made r²SCAN+rVV10 single points on the same structures for 1099 steps of smaller fragments without spin. Its barriers differed from our DFT code's by a mean 0.004 eV (0.6% of their mean size), and by at most 0.03."], "outcome": "The top is a saddle that was converged on DFT's forces, with a negative curvature along its mode. DFT relaxations from its two sides gave the structures before and after it. Those could stop at 0.05 eV/Å, so either may be a shelf and no true minimum.", "top_above_the_reactants_eV": {"r²SCAN+rVV10": 0.07, "RPBE": 0.31}, "reaction_energy_eV": {"rev-vdW-DF2": 0.27, "r²SCAN+rVV10": 0.21, "optB88-vdW": 0.29, "RPBE": 0.51, "range": "0.30 eV, 94% of their mean size (0.08 eV without RPBE)", "signs": "agree"}, "rates": {"about": "By transition-state theory, at kT/h over the highest in free energy of the top and the two sides, with no tunnelling, diffusion or count of equivalent paths. Where two fragments meet, a constant is per site, and is to be multiplied by both coverages. The adsorbate's atoms vibrate harmonically on a rigid slab, with imaginary modes and those under 50 cm⁻¹ raised to that, which understates the entropy of what is loosely bound.", "°C": [200, 300, 400], "forward": {"rev-vdW-DF2_zero_point_change_to_the_top_eV": -0.1, "rev-vdW-DF2_prefactor_over_the_top_at_300_°C_per_s": "4.5e+11", "log10_rate_constant_per_s": {"rev-vdW-DF2": [9.8, 10.4, 10.8], "r²SCAN+rVV10": [10.4, 10.8, 11.2], "optB88-vdW": [9.6, 10.2, 10.6], "RPBE": [7.2, 8.2, 9.0], "range": [3.2, 2.6, 2.2], "range_without_RPBE": [0.8, 0.6, 0.6]}}, "backward": "In every method its free energy only falls, so it's at the theory's ceiling of kT/h, about 1e13 per s."}, "in_rev-vdW-DF2": {"apart": {"acac*": "O to 1 Ir (×2); C to 1 Ir (×2)", "CH3OH*": "O to 1 Ir", "Hacac*": "O to 1 Ir (×2); C to 1 Ir (×2)", "CH3O*": "O to 3 Ir"}, "along_the_path": {"before": {"eV_against_the_top_on_the_structures_mesh": -0.13, "parting_O19–H20_Å": 1.02, "forming_O6–H20_Å": 1.66, "bonded": "C to 1 Ir (×2); O to 1 Ir (×3)"}, "top": {"eV_against_the_top_on_the_structures_mesh": 0.0, "parting_O19–H20_Å": 1.3, "forming_O6–H20_Å": 1.16, "bonded": "C to 1 Ir (×2); O to 1 Ir (×3)"}, "after": {"eV_against_the_top_on_the_structures_mesh": -0.02, "parting_O19–H20_Å": 1.53, "forming_O6–H20_Å": 1.05, "bonded": "C to 1 Ir (×2); O to 1 Ir (×3)"}}, "at_the_top": {"bonds_to_the_slab_Å": {"C5–Ir(s)": [2.17], "O6–Ir(s)": [2.1], "C7–Ir(s)": [2.14], "O14–Ir(s)": [2.1], "O19–Ir(s)": [2.08]}, "own_bonds_Å": {"C1–C5": 1.52, "C5–O6": 1.45, "C5–C7": 1.54, "C7–C9": 1.47, "C9–C10": 1.5, "C9–O14": 1.26, "C15–O19": 1.42, "O6–H20": 1.16}, "bader_charge_e": -0.69, "bader_charges_e": {"C1": 0.03, "C5": 0.34, "O6": -1.0, "C7": -0.11, "C9": 0.82, "C10": 0.01, "O14": -1.06, "C15": 0.49, "O19": -1.04}, "work_function_eV": {"clean": 5.75, "with_it": 4.19}, "d_band_centre_of_the_bonded_atoms_when_clean_eV": -2.13, "largest_move_of_a_slab_atom_Å": 0.17, "wavenumbers_cm-1": "517i 68 77 123 133 141 155 191 197 211 220 255 266 277 299 323 380 407 434 530 560 599 652 691 777 847 920 961 977 997 1033 1047 1065 1097 1124 1148 1194 1277 1322 1340 1343 1400 1407 1410 1414 1415 1427 1443 1529 1542 2866 2895 2937 2940 2971 2992 2993 2995 3029 3057", "structure_Å": "C1 0.00 0.00 3.20; H2 -0.46 -0.29 4.16; H3 1.08 -0.22 3.24; H4 -0.13 1.08 3.06; C5 -0.67 -0.75 2.06; O6 -2.08 -0.38 2.04; C7 -0.67 -2.29 2.13; H8 -1.53 -2.63 2.73; C9 0.55 -2.86 2.71; C10 0.49 -3.51 4.05; H11 -0.20 -4.36 4.00; H12 0.09 -2.81 4.80; H13 1.49 -3.87 4.35; O14 1.66 -2.81 2.13; C15 -3.95 -3.18 3.08; H16 -3.25 -4.03 2.96; H17 -3.82 -2.74 4.08; H18 -4.98 -3.57 2.98; O19 -3.73 -2.17 2.11; H20 -2.81 -1.27 2.23; Ir(s) 0.22 -0.24 0.16; Ir(s) -2.47 -0.20 -0.01; Ir(s) -1.02 -2.69 0.06; Ir(s) 1.69 -2.61 0.04; Ir(s) -3.82 -2.61 0.07"}}, "notes": ["In rev-vdW-DF2, r²SCAN+rVV10, optB88-vdW, RPBE the top lies below the reactants or the products, so the barrier is only the rise to the higher of those."], "notes_on_the_results": {"doubts": ["The minimum just after the top lies 0.20 eV below the products apart, so the way back from there is that much higher."]}, "run_times": ["a search for a fragment's poses with the learned potential PET-MAD (110 atoms): 351 s on 16 vCPUs (AMD EPYC).", "a search for a step's saddles with the learned potential PET-MAD (116 atoms): 2,115 s on 16 vCPUs (AMD EPYC).", "rev-vdW-DF2 search for a saddle and its ends in our DFT code, with the learned potential PET-MAD choosing the steps (116 atoms): 1,384 s on 16 vCPUs (AMD EPYC).", "rev-vdW-DF2 relaxation of a slab in our DFT code (96 atoms): 58 s on 16 vCPUs (AMD EPYC).", "rev-vdW-DF2 single point on a slab in our DFT code, with a search for lower electronic states, 3 runs (96 to 116 atoms): 37 to 703 s each on 16 vCPUs (AMD EPYC).", "r²SCAN+rVV10 single point on a slab in our DFT code, with a search for lower electronic states, 2 runs (96 to 116 atoms): 276 to 358 s each on 16 vCPUs (AMD EPYC).", "optB88-vdW single point on a slab in our DFT code, with a search for lower electronic states, 2 runs (96 to 116 atoms): 70 to 110 s each on 16 vCPUs (AMD EPYC).", "RPBE single point on a slab in our DFT code, with a search for lower electronic states, 2 runs (96 to 116 atoms): 52 to 88 s each on 16 vCPUs (AMD EPYC).", "searches for saddles and their ends with a learned potential, and not DFT (116 atoms): 14 s on one shared H100.", "rev-vdW-DF2 force constants of an adsorbate by finite differences in our DFT code, 4 runs (116 atoms): 821 to 1,126 s each on 16 vCPUs (AMD EPYC)."]}